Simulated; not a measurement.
{"formula": "K2SiS3", "space_group": "C2/m", "property": "electric field gradients and quadrupole couplings", "method": {"name": "r²SCAN+rVV10", "program": "dft", "known_error": "In our tests on 74 crystals, 83 quadrupole couplings of various elements lay typically 10% from the measured ones, and within 25% four times in five, though small ones can be far off."}, "notes": ["The gradients are for atoms at rest. Vzz is the tensor's principal value of largest size. A coupling is the size of eQVzz/h, for the isotope's tabulated quadrupole moment Q (Stone, IAEA, INDC(NDS)-0833, 2021). A site's number counts its element's sites in the structure's order.", "The remaining notes are on the crystal's structure and ground state.", "The gap in r²SCAN+rVV10 is typically 20 to 30% too narrow, by our tests."], "values": {"sites": {"K1": {"Vzz_1e21_V_per_m2": 1.3, "asymmetry": 0.62, "Vzz_axis": "at 50° to its shortest bond (to S)", "isotope": "39K", "quadrupole_coupling_size_MHz": 1.89, "highest_NQR_line_MHz": 1.01}, "K2": {"Vzz_1e21_V_per_m2": 1.3, "asymmetry": 0.37, "Vzz_axis": "at 71° to its shortest bond (to S)", "isotope": "39K", "quadrupole_coupling_size_MHz": 1.9, "highest_NQR_line_MHz": 0.972}, "Si": {"Vzz_1e21_V_per_m2": -3.59, "asymmetry": 0.72}, "S1": {"Vzz_1e21_V_per_m2": -11.7, "asymmetry": 0.57, "isotope": "33S", "quadrupole_coupling_size_MHz": 19.6, "highest_NQR_line_MHz": 10.3}, "S2": {"Vzz_1e21_V_per_m2": 11.5, "asymmetry": 0.21, "isotope": "33S", "quadrupole_coupling_size_MHz": 19.3, "highest_NQR_line_MHz": 9.73}, "S3": {"Vzz_1e21_V_per_m2": 11.8, "asymmetry": 0.14, "isotope": "33S", "quadrupole_coupling_size_MHz": 19.8, "highest_NQR_line_MHz": 9.92}}}, "structure": {"cell": {"a": 12.833, "b": 6.613, "c": 9.18, "beta": 125.23}, "sites": [["K", "4i", 0.0824, 0, 0.3657], ["K", "4i", 0.3101, 0, 0.1884], ["Si", "4i", 0.3807, 0, 0.8168], ["S", "4g", 0, 0.2551, 0], ["S", "4i", 0.2039, 0, 0.7763], ["S", "4i", 0.3845, 0, 0.5942]], "relaxed_in": "r²SCAN+rVV10", "starting_structure": "a calculated one, made by putting other elements into a structure from the Materials Project or the Crystallography Open Database and relaxing it with the learned potential PET-OMat"}, "ground_state": {"method": "r²SCAN+rVV10", "program": "dft", "energy_above_hull_meV_per_atom": 0, "magnetic_order": "none"}, "run_times": {"this_property": ["r²SCAN+rVV10 single point with electric field gradients (12 atoms, 120 k-points): 9 s on 16 vCPUs (Intel Xeon)."]}}